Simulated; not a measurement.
{"formula": "LaMnFeP2", "space_group": "I-4m2", "property": "Bader charges", "method": {"name": "r²SCAN, with Bader's analysis of the density", "program": "our DFT code", "known_error": "In our tests on over 100 crystals, our DFT code's and VASP's mean charges of an element differed by 0.01 e in the median, and by about 0.3 e at most, in perchlorates, where our DFT code's match a calculation with all the electrons."}, "notes": ["A Bader charge is not an oxidation state: in a salt it's usually smaller, and in an alloy it also counts how the atoms share the space.", "Our own script averages the atoms' charges, and gives any maximum of the density on a bond between two like atoms of a non-metal or metalloid to those atoms.", "Electrons between the atoms, as in an electride, count as an atom's unless the density has a maximum there.", "The remaining notes are on the crystal's structure and ground state.", "r²SCAN puts the magnetic metals Cr, Fe and Co too low in energy beside many of their compounds, so one that has been made can seem unstable, most of all where that element is among its competing phases.", "r²SCAN can give a metal moments that are too large, or that the real one lacks, and can choose the wrong order."], "caution": "The crystal's structure or ground state is in some doubt; see the notes after the results.", "values": {"mean_charges_e": {"La": 1.56, "Mn": 0.7, "Fe": 0.41, "P": -1.34}, "mean_basin_volumes_Å3": {"La": 21.6, "Mn": 11.3, "Fe": 12.0, "P": 21.1}}, "structure": {"cell": {"a": 3.862, "c": 11.701}, "sites": [["La", "2a", 0, 0, 0], ["Mn", "2c", 0, 0.5, 0.25], ["Fe", "2d", 0, 0.5, 0.75], ["P", "4e", 0, 0, 0.3616]], "relaxed_in": "r²SCAN", "starting_structure": "a calculated one from the Open Quantum Materials Database"}, "ground_state": {"method": "r²SCAN", "program": "our DFT code", "energy_above_hull_meV_per_atom": 88, "magnetic_order": "antiferromagnetic"}, "notes_on_the_results": {"notes": ["The remaining notes are on the crystal's structure and ground state.", "In its magnetic order, a distortion strains the crystal by up to 0.8%, which is averaged out in the structure that is given."]}, "run_times": {"this_property": ["Our DFT code, r²SCAN single point with Bader charges (10 atoms, 800 k-points, spin-polarised): 95 s on 16 vCPUs (AMD EPYC)."]}}